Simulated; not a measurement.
{"material": "In₀.₇₅Al₀.₂₅As₀.₄₃₇₅P₀.₅₆₂₅/MgS₀.₃₁₂₅Se₀.₅₆₂₅Te₀.₁₂₅ on InP(110)", "family": "junctions between semiconductors of different families", "design": {"substrate": "InP", "face": "110", "first": "In0.75Al0.25As0.4375P0.5625", "second": "MgS0.3125Se0.5625Te0.125"}, "junction": "In₀.₇₅Al₀.₂₅As₀.₄₃₇₅P₀.₅₆₂₅/MgS₀.₃₁₂₅Se₀.₅₆₂₅Te₀.₁₂₅ on InP(110)", "substrate": "InP", "face": "110", "method": "VASP. Each layer is strained to the substrate's lattice and relaxed in r²SCAN+rVV10. Its band edges are HSE06's, plus the shift that spin–orbit coupling gives the valence edge in r²SCAN. A superlattice of the two, relaxed in r²SCAN, lines them up. An alloy's conduction edge is the centre of its lowest unfolded valley. Its valence edge comes from the centre of its cell's three top levels, split again by the standard three-band formula, with its parents' calculated splitting under this strain and the cell's own strength of spin–orbit coupling.", "check_against_measurements": {"summary": "Against 14 measured junctions between families, the barrier for holes missed by 0.38 eV on average and by up to 0.75. Ten have germanium or its tin alloy as one side, six of them from one laboratory, and all ten steps came out too large in size. Only two join a III–V to a II–VI, and both came out about 0.2 eV too small. The other two, with silicon and copper chloride, came out 0.6 eV too small, and silicon-rich layers were left out of these rules after that was seen. Ten were measured on (001), where the offset depends on the interface's make-up, and all were calculated on (110). Barriers for electrons missed by 0.34 on average, their changes were no better than predicting none, and the gaps weren't scored.", "properties": {"barrier for holes": {"bar": "missed, with values 0.38 eV off on average against a bar of 0.34, though its error in a change is 0.17 where predicting no change has 0.49", "least_change_taken_as_resolved": "0.65 eV"}}, "failed": {"barrier for electrons": "an error in a change of 0.34 eV, against a bar of 0.17 and 0.33 for predicting no change"}}, "limits": "The atoms are at rest and the interfaces abrupt. Each layer is taken as coherent and uniform, whether or not it could be grown so. This method's gaps are mostly too small, by up to about 0.3 eV in cubic III–V compounds, 0.5 in cubic II–VI ones and 0.9 in ZnO, so it can close a narrow gap that is really open. Real interfaces between families mix and dope each other, which is left out. Against the centre of the top levels in cells of 256 atoms, in r²SCAN without spin–orbit coupling, an alloy's valence edge was mostly within 0.04 eV, but up to 0.12 too low in alloys of very unlike anions, whose highest, partly localised level lay up to 0.18 above it. The small cell also mixes the valleys, so the conduction edge can lie 0.3 eV above the cell's lowest level, and is then uncertain by about 0.1.", "definition": "A barrier is the step in energy that a carrier meets in passing from the first layer into the second, as the mean of the superlattice's two interfaces. For electrons it is the second layer's conduction edge less the first's, and for holes the first layer's valence edge less the second's.", "barriers_eV": {"HSE06": {"electrons": 0.536, "holes": 1.27}, "HSE06 with spin–orbit coupling": {"electrons": 0.536, "holes": 1.165}}, "alignment_as_calculated": "of type I, with both carriers in the first layer, though its smaller barrier is near enough to zero for the method's error to change the type", "first_layer": {"material": "In0.75Al0.25As0.4375P0.5625", "cell": "one special quasirandom structure of 32 atoms", "unstrained_a_by_Vegards_law_A": 5.868, "mean_strain_in_plane_percent": 0.29, "strain_along_growth_axis_percent": -0.42, "mean_tensile_stress_in_plane_GPa": 0.5, "mean_bond_lengths_A": {"Al–As": 2.477, "Al–P": 2.397, "In–As": 2.617, "In–P": 2.555}, "band_gap_eV": {"HSE06": 1.462, "HSE06 with spin–orbit coupling": 1.404}, "HSE06_valleys_above_conduction_edge_eV": {"Γ": [0.0], "L": [0.64, 0.64, 0.71, 0.72], "X": [0.74, 0.76, 0.72], "Δ": [0.83, 0.84, 0.78]}, "splitting_of_top_two_valence_bands_from_its_parents_under_this_strain_eV": 0.022, "small_cells_own_highest_level_above_the_valence_edge_eV": 0.036, "structure_before_relaxing": {"cell_A": [[8.323, 0.0, 0.0], [0.0, 11.77, 0.0], [0.0, 0.0, 8.284]], "symbols": ["In", "As", "In", "P", "In", "As", "In", "P", "In", "As", "In", "As", "In", "P", "In", "P", "In", "As", "Al", "As", "In", "P", "Al", "P", "Al", "P", "In", "As", "In", "P", "Al", "P"], "positions_A": [[0.0, 0.0, 1.036], [0.0, 1.471, 3.107], [2.081, 2.942, 3.107], [2.081, 4.414, 1.036], [0.0, 0.0, 5.178], [0.0, 1.471, 7.249], [2.081, 2.942, 7.249], [2.081, 4.414, 5.178], [0.0, 5.885, 1.036], [0.0, 7.356, 3.107], [2.081, 8.828, 3.107], [2.081, 10.299, 1.036], [0.0, 5.885, 5.178], [0.0, 7.356, 7.249], [2.081, 8.828, 7.249], [2.081, 10.299, 5.178], [4.161, 0.0, 1.036], [4.161, 1.471, 3.107], [6.242, 2.942, 3.107], [6.242, 4.414, 1.036], [4.161, 0.0, 5.178], [4.161, 1.471, 7.249], [6.242, 2.942, 7.249], [6.242, 4.414, 5.178], [4.161, 5.885, 1.036], [4.161, 7.356, 3.107], [6.242, 8.828, 3.107], [6.242, 10.299, 1.036], [4.161, 5.885, 5.178], [4.161, 7.356, 7.249], [6.242, 8.828, 7.249], [6.242, 10.299, 5.178]]}, "structure_after_relaxing": {"cell_A": [[8.323, 0.0, 0.0], [0.0, 11.77, 0.0], [0.0, 0.0, 8.263]], "symbols": ["In", "As", "In", "P", "In", "As", "In", "P", "In", "As", "In", "As", "In", "P", "In", "P", "In", "As", "Al", "As", "In", "P", "Al", "P", "Al", "P", "In", "As", "In", "P", "Al", "P"], "positions_A": [[-0.054, 0.033, 1.019], [-0.098, 1.578, 3.122], [2.1, 3.052, 3.082], [2.195, 4.559, 1.002], [-0.044, -0.066, 5.189], [-0.088, 1.609, 7.214], [2.15, 3.006, 7.242], [2.089, 4.47, 5.187], [-0.018, 5.862, 0.964], [0.001, 7.322, 3.117], [2.154, 8.798, 3.129], [2.098, 10.334, 1.02], [-0.06, 5.811, 5.231], [-0.109, 7.411, 7.208], [2.1, 8.748, 7.205], [2.105, 10.298, 5.183], [4.222, 0.074, 0.972], [4.261, 1.547, 3.128], [6.223, 3.005, 3.138], [6.123, 4.352, 1.02], [4.205, -0.025, 5.231], [4.263, 1.579, 7.202], [6.18, 2.97, 7.193], [6.218, 4.271, 5.178], [4.171, 5.911, 1.009], [4.169, 7.23, 3.011], [6.177, 8.783, 3.125], [6.229, 10.184, 0.917], [4.209, 5.863, 5.182], [4.267, 7.321, 7.31], [6.221, 8.731, 7.201], [6.214, 10.159, 5.282]]}}, "second_layer": {"material": "MgS0.3125Se0.5625Te0.125", "cell": "one special quasirandom structure of 32 atoms", "unstrained_a_by_Vegards_law_A": 5.909, "mean_strain_in_plane_percent": -0.41, "strain_along_growth_axis_percent": 0.29, "mean_tensile_stress_in_plane_GPa": -0.3, "mean_bond_lengths_A": {"Mg–S": 2.476, "Mg–Se": 2.566, "Mg–Te": 2.721}, "band_gap_eV": {"HSE06": 3.268, "HSE06 with spin–orbit coupling": 3.104}, "HSE06_valleys_above_conduction_edge_eV": {"Γ": [0.0], "X": [0.58, 0.58, 0.58], "Δ": [0.76, 0.76, 0.76], "L": [1.6, 1.61, 1.57, 1.58]}, "splitting_of_top_two_valence_bands_from_its_parents_under_this_strain_eV": 0.028, "small_cells_own_highest_level_above_the_valence_edge_eV": 0.087, "structure_before_relaxing": {"cell_A": [[8.323, 0.0, 0.0], [0.0, 11.77, 0.0], [0.0, 0.0, 8.377]], "symbols": ["Mg", "Se", "Mg", "S", "Mg", "Se", "Mg", "Se", "Mg", "S", "Mg", "Se", "Mg", "Se", "Mg", "Se", "Mg", "S", "Mg", "S", "Mg", "Se", "Mg", "S", "Mg", "Te", "Mg", "Te", "Mg", "Se", "Mg", "Se"], "positions_A": [[0.0, 0.0, 1.047], [0.0, 1.471, 3.141], [2.081, 2.942, 3.141], [2.081, 4.414, 1.047], [0.0, 0.0, 5.236], [0.0, 1.471, 7.33], [2.081, 2.942, 7.33], [2.081, 4.414, 5.236], [0.0, 5.885, 1.047], [0.0, 7.356, 3.141], [2.081, 8.828, 3.141], [2.081, 10.299, 1.047], [0.0, 5.885, 5.236], [0.0, 7.356, 7.33], [2.081, 8.828, 7.33], [2.081, 10.299, 5.236], [4.161, 0.0, 1.047], [4.161, 1.471, 3.141], [6.242, 2.942, 3.141], [6.242, 4.414, 1.047], [4.161, 0.0, 5.236], [4.161, 1.471, 7.33], [6.242, 2.942, 7.33], [6.242, 4.414, 5.236], [4.161, 5.885, 1.047], [4.161, 7.356, 3.141], [6.242, 8.828, 3.141], [6.242, 10.299, 1.047], [4.161, 5.885, 5.236], [4.161, 7.356, 7.33], [6.242, 8.828, 7.33], [6.242, 10.299, 5.236]]}, "structure_after_relaxing": {"cell_A": [[8.323, 0.0, 0.0], [0.0, 11.77, 0.0], [0.0, 0.0, 8.381]], "symbols": ["Mg", "Se", "Mg", "S", "Mg", "Se", "Mg", "Se", "Mg", "S", "Mg", "Se", "Mg", "Se", "Mg", "Se", "Mg", "S", "Mg", "S", "Mg", "Se", "Mg", "S", "Mg", "Te", "Mg", "Te", "Mg", "Se", "Mg", "Se"], "positions_A": [[0.1, 0.148, 1.036], [0.006, 1.577, 3.149], [2.139, 2.998, 3.086], [2.053, 4.379, 1.044], [0.001, 0.083, 5.24], [0.0, 1.564, 7.317], [2.077, 3.009, 7.383], [2.052, 4.373, 5.235], [-0.0, 5.805, 1.104], [0.017, 7.238, 3.145], [1.898, 8.837, 3.156], [2.077, 10.323, 1.057], [-0.051, 5.832, 5.175], [0.021, 7.256, 7.327], [2.081, 8.825, 7.331], [2.069, 10.338, 5.238], [4.053, 0.19, 1.129], [4.154, 1.581, 3.159], [6.185, 3.006, 3.14], [6.272, 4.375, 1.056], [4.16, 0.087, 5.155], [4.17, 1.551, 7.318], [6.259, 3.058, 7.344], [6.273, 4.363, 5.235], [4.163, 5.65, 0.945], [4.135, 7.262, 3.141], [6.414, 8.736, 3.251], [6.236, 10.323, 1.049], [4.218, 5.692, 5.347], [4.142, 7.263, 7.339], [6.242, 8.719, 7.223], [6.254, 10.339, 5.234]]}}, "superlattice_before_relaxing": {"cell_A": [[8.323, 0.0, 0.0], [0.0, 11.77, 0.0], [0.0, 0.0, 33.288]], "symbols": ["In", "As", "In", "P", "In", "As", "In", "P", "In", "As", "In", "As", "In", "P", "In", "P", "In", "As", "Al", "As", "In", "P", "Al", "P", "Al", "P", "In", "As", "In", "P", "Al", "P", "In", "As", "In", "P", "In", "As", "In", "P", "In", "As", "In", "As", "In", "P", "In", "P", "In", "As", "Al", "As", "In", "P", "Al", "P", "Al", "P", "In", "As", "In", "P", "Al", "P", "Mg", "Se", "Mg", "S", "Mg", "Se", "Mg", "Se", "Mg", "S", "Mg", "Se", "Mg", "Se", "Mg", "Se", "Mg", "S", "Mg", "S", "Mg", "Se", "Mg", "S", "Mg", "Te", "Mg", "Te", "Mg", "Se", "Mg", "Se", "Mg", "Se", "Mg", "S", "Mg", "Se", "Mg", "Se", "Mg", "S", "Mg", "Se", "Mg", "Se", "Mg", "Se", "Mg", "S", "Mg", "S", "Mg", "Se", "Mg", "S", "Mg", "Te", "Mg", "Te", "Mg", "Se", "Mg", "Se"], "positions_A": [[8.268, 0.033, 1.019], [8.225, 1.578, 3.122], [2.1, 3.052, 3.082], [2.195, 4.559, 1.002], [8.279, 11.704, 5.189], [8.234, 1.609, 7.214], [2.15, 3.006, 7.242], [2.089, 4.47, 5.187], [8.305, 5.862, 0.964], [0.001, 7.322, 3.117], [2.154, 8.798, 3.129], [2.098, 10.334, 1.02], [8.262, 5.811, 5.231], [8.214, 7.411, 7.208], [2.1, 8.748, 7.205], [2.105, 10.298, 5.183], [4.222, 0.074, 0.972], [4.261, 1.547, 3.128], [6.223, 3.005, 3.138], [6.123, 4.352, 1.02], [4.205, 11.745, 5.231], [4.263, 1.579, 7.202], [6.18, 2.97, 7.193], [6.218, 4.271, 5.178], [4.171, 5.911, 1.009], [4.169, 7.23, 3.011], [6.177, 8.783, 3.125], [6.229, 10.184, 0.917], [4.209, 5.863, 5.182], [4.267, 7.321, 7.31], [6.221, 8.731, 7.201], [6.214, 10.159, 5.282], [8.268, 0.033, 9.282], [8.225, 1.578, 11.385], [2.1, 3.052, 11.345], [2.195, 4.559, 9.266], [8.279, 11.704, 13.453], [8.234, 1.609, 15.477], [2.15, 3.006, 15.505], [2.089, 4.47, 13.451], [8.305, 5.862, 9.228], [0.001, 7.322, 11.381], [2.154, 8.798, 11.392], [2.098, 10.334, 9.283], [8.262, 5.811, 13.495], [8.214, 7.411, 15.472], [2.1, 8.748, 15.468], [2.105, 10.298, 13.447], [4.222, 0.074, 9.235], [4.261, 1.547, 11.392], [6.223, 3.005, 11.401], [6.123, 4.352, 9.284], [4.205, 11.745, 13.494], [4.263, 1.579, 15.466], [6.18, 2.97, 15.457], [6.218, 4.271, 13.442], [4.171, 5.911, 9.273], [4.169, 7.23, 11.275], [6.177, 8.783, 11.388], [6.229, 10.184, 9.18], [4.209, 5.863, 13.445], [4.267, 7.321, 15.574], [6.221, 8.731, 15.465], [6.214, 10.159, 13.546], [0.1, 0.148, 17.562], [0.006, 1.577, 19.676], [2.139, 2.998, 19.613], [2.053, 4.379, 17.571], [0.001, 0.083, 21.767], [0.0, 1.564, 23.843], [2.077, 3.009, 23.91], [2.052, 4.373, 21.762], [8.322, 5.805, 17.631], [0.017, 7.238, 19.672], [1.898, 8.837, 19.683], [2.077, 10.323, 17.584], [8.272, 5.832, 21.702], [0.021, 7.256, 23.853], [2.081, 8.825, 23.858], [2.069, 10.338, 21.765], [4.053, 0.19, 17.656], [4.154, 1.581, 19.686], [6.185, 3.006, 19.667], [6.272, 4.375, 17.583], [4.16, 0.087, 21.682], [4.17, 1.551, 23.844], [6.259, 3.058, 23.87], [6.273, 4.363, 21.762], [4.163, 5.65, 17.472], [4.135, 7.262, 19.668], [6.414, 8.736, 19.778], [6.236, 10.323, 17.576], [4.218, 5.692, 21.874], [4.142, 7.263, 23.866], [6.242, 8.719, 23.75], [6.254, 10.339, 21.761], [0.1, 0.148, 25.943], [0.006, 1.577, 28.057], [2.139, 2.998, 27.994], [2.053, 4.379, 25.951], [0.001, 0.083, 30.147], [0.0, 1.564, 32.224], [2.077, 3.009, 32.29], [2.052, 4.373, 30.142], [8.322, 5.805, 26.012], [0.017, 7.238, 28.053], [1.898, 8.837, 28.064], [2.077, 10.323, 25.964], [8.272, 5.832, 30.083], [0.021, 7.256, 32.234], [2.081, 8.825, 32.239], [2.069, 10.338, 30.146], [4.053, 0.19, 26.036], [4.154, 1.581, 28.067], [6.185, 3.006, 28.048], [6.272, 4.375, 25.964], [4.16, 0.087, 30.063], [4.17, 1.551, 32.225], [6.259, 3.058, 32.251], [6.273, 4.363, 30.142], [4.163, 5.65, 25.852], [4.135, 7.262, 28.048], [6.414, 8.736, 28.158], [6.236, 10.323, 25.956], [4.218, 5.692, 30.254], [4.142, 7.263, 32.247], [6.242, 8.719, 32.131], [6.254, 10.339, 30.142]]}, "superlattice_after_relaxing": {"cell_A": [[8.323, 0.0, 0.0], [0.0, 11.77, 0.0], [0.0, 0.0, 33.288]], "symbols": ["In", "As", "In", "P", "In", "As", "In", "P", "In", "As", "In", "As", "In", "P", "In", "P", "In", "As", "Al", "As", "In", "P", "Al", "P", "Al", "P", "In", "As", "In", "P", "Al", "P", "In", "As", "In", "P", "In", "As", "In", "P", "In", "As", "In", "As", "In", "P", "In", "P", "In", "As", "Al", "As", "In", "P", "Al", "P", "Al", "P", "In", "As", "In", "P", "Al", "P", "Mg", "Se", "Mg", "S", "Mg", "Se", "Mg", "Se", "Mg", "S", "Mg", "Se", "Mg", "Se", "Mg", "Se", "Mg", "S", "Mg", "S", "Mg", "Se", "Mg", "S", "Mg", "Te", "Mg", "Te", "Mg", "Se", "Mg", "Se", "Mg", "Se", "Mg", "S", "Mg", "Se", "Mg", "Se", "Mg", "S", "Mg", "Se", "Mg", "Se", "Mg", "Se", "Mg", "S", "Mg", "S", "Mg", "Se", "Mg", "S", "Mg", "Te", "Mg", "Te", "Mg", "Se", "Mg", "Se"], "positions_A": [[8.303, 0.029, 1.108], [8.226, 1.653, 3.139], [2.099, 3.115, 3.115], [2.211, 4.513, 0.987], [8.277, 11.773, 5.21], [8.231, 1.681, 7.234], [2.146, 3.076, 7.268], [2.086, 4.543, 5.213], [8.343, 5.799, 1.08], [0.004, 7.416, 3.114], [2.149, 8.907, 3.103], [2.088, 10.309, 0.9], [8.262, 5.894, 5.238], [8.215, 7.476, 7.236], [2.097, 8.823, 7.226], [2.102, 10.369, 5.193], [4.182, 0.054, 1.045], [4.258, 1.617, 3.137], [6.222, 3.084, 3.182], [6.113, 4.408, 1.102], [4.204, 11.816, 5.253], [4.262, 1.648, 7.236], [6.178, 3.045, 7.235], [6.217, 4.343, 5.223], [4.135, 5.878, 1.178], [4.154, 7.324, 3.06], [6.172, 8.878, 3.137], [6.234, 10.271, 0.943], [4.204, 5.936, 5.209], [4.267, 7.395, 7.326], [6.223, 8.799, 7.222], [6.214, 10.227, 5.31], [8.268, 0.11, 9.307], [8.225, 1.648, 11.414], [2.103, 3.113, 11.373], [2.196, 4.625, 9.295], [8.277, 11.799, 13.502], [8.215, 1.608, 15.588], [2.109, 2.958, 15.425], [2.095, 4.546, 13.476], [8.306, 5.933, 9.271], [0.003, 7.39, 11.437], [2.151, 8.886, 11.436], [2.096, 10.409, 9.313], [8.266, 5.886, 13.569], [8.215, 7.4, 15.614], [2.078, 8.741, 15.426], [2.106, 10.399, 13.504], [4.224, 0.149, 9.285], [4.266, 1.605, 11.463], [6.224, 3.074, 11.447], [6.121, 4.424, 9.328], [4.221, 11.845, 13.618], [4.267, 1.636, 15.645], [6.204, 2.993, 15.476], [6.22, 4.337, 13.489], [4.167, 5.984, 9.276], [4.166, 7.319, 11.248], [6.182, 8.864, 11.392], [6.232, 10.261, 9.191], [4.214, 5.941, 13.388], [4.27, 7.399, 15.465], [6.246, 8.711, 15.354], [6.228, 10.244, 13.541], [0.087, 0.097, 17.62], [-0.002, 1.536, 19.713], [2.142, 2.953, 19.589], [2.062, 4.418, 17.579], [0.008, 0.008, 21.776], [0.0, 1.501, 23.842], [2.065, 2.964, 23.894], [2.053, 4.315, 21.744], [8.293, 5.815, 17.583], [0.013, 7.168, 19.685], [1.913, 8.738, 19.689], [2.094, 10.298, 17.648], [8.27, 5.756, 21.695], [0.01, 7.192, 23.826], [2.08, 8.738, 23.826], [2.075, 10.265, 21.748], [4.085, 0.173, 17.671], [4.157, 1.535, 19.709], [6.175, 2.958, 19.612], [6.252, 4.293, 17.448], [4.151, 0.038, 21.686], [4.163, 1.506, 23.821], [6.262, 2.994, 23.826], [6.271, 4.3, 21.716], [4.183, 5.695, 17.323], [4.155, 7.171, 19.629], [6.417, 8.659, 19.762], [6.232, 10.222, 17.525], [4.221, 5.627, 21.852], [4.146, 7.193, 23.853], [6.237, 8.659, 23.72], [6.247, 10.282, 21.724], [0.095, 0.079, 25.937], [0.001, 1.515, 28.041], [2.14, 2.928, 27.962], [2.057, 4.331, 25.933], [0.007, 0.002, 30.119], [0.004, 1.524, 32.183], [2.107, 2.978, 32.28], [2.052, 4.307, 30.104], [8.314, 5.734, 25.968], [0.019, 7.171, 27.99], [1.904, 8.755, 27.983], [2.079, 10.258, 25.909], [8.266, 5.744, 29.999], [-0.011, 7.252, 32.079], [2.085, 8.749, 32.139], [2.069, 10.258, 30.047], [4.064, 0.113, 25.977], [4.154, 1.516, 27.991], [6.178, 2.948, 27.993], [6.264, 4.317, 25.918], [4.156, -0.004, 29.949], [4.176, 1.482, 32.059], [6.239, 3.004, 32.186], [6.268, 4.298, 30.079], [4.167, 5.615, 25.869], [4.146, 7.189, 28.107], [6.425, 8.671, 28.142], [6.239, 10.245, 25.934], [4.221, 5.608, 30.32], [4.168, 7.187, 32.368], [6.233, 8.747, 32.187], [6.252, 10.272, 30.124]]}, "run_times": ["r²SCAN+rVV10 relaxation of a strained layer in VASP, 2 runs (32 atoms): 1,068 to 3,607 s each on 16 vCPUs (AMD EPYC, Intel Xeon).", "r²SCAN and HSE06 levels of a strained layer in VASP, 2 runs (32 atoms): 1,210 to 1,364 s each on 16 vCPUs (AMD EPYC).", "r²SCAN levels of a strained layer, without and with spin–orbit coupling, in VASP, 2 runs (32 atoms): 406 to 517 s each on 16 vCPUs (AMD EPYC, Intel Xeon).", "r²SCAN relaxation of the superlattice in VASP (128 atoms): 3,511 s on 60 vCPUs (AMD EPYC)."]}